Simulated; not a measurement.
{"molecule": "B(NH2)", "what": "How amidoboron ionises, takes up an electron and breaks into ions, in the gas", "formula": "H2BN", "ligands": {"NH2": "amido"}, "about": "Each species is calculated as one molecule in vacuum, in its lowest form found. Molecules are chosen to fill series, and some have never been made.", "series": ["The ions of M(NH2), in the gas", "The ions of BX, in the gas", "The ions of BHₙ(NH2), in the gas", "The ions of BMeₙ(NH2), in the gas", "The ions of BFₙ(NH2), in the gas", "The ions of BClₙ(NH2), in the gas", "The ions of B(NH2)ₙ, in the gas", "Ions by the loss of NH2 from M(NH2), in the gas", "Ions by the loss of X from BX, in the gas", "Ions by the loss of NH2 from BHₙ(NH2), in the gas", "Ions by the loss of NH2 from BMeₙ(NH2), in the gas", "Ions by the loss of NH2 from BFₙ(NH2), in the gas", "Ions by the loss of NH2 from BClₙ(NH2), in the gas", "Ions by the loss of NH2 from B(NH2)ₙ, in the gas"], "method": {"program": "PySCF 2.15.1, with density fitting. Our own code converges most of its orbitals, by direct minimisation, moves the atoms, and does some of its sums in a faster order.", "structures": "Relaxed in ωB97X-D3(BJ) and def2-TZVP (def2-SVP on C and H past 12 atoms), with core potentials beyond Kr, and with diffuse s and p functions for an anion. Differences of its forces gave the harmonic vibrations. Hirshfeld's charges and spins rest on spherical, spin-restricted Hartree–Fock atoms in their ground configurations, with fractional fillings.", "search": "A neutral's shapes, conformers and spins were searched with the learned potential OrbMol-v2, and then with DFT. Each ion was relaxed in its likely spins, first in def2-SVP, from the neutral's structure, from forms that the potential proposed and, with up to 8 atoms, from stretched and bent ones. It's the lowest form that any start reached, even if its bonds changed. Other isomers weren't searched for, and may lie lower.", "energies": "Differences of single points on those structures, with all electrons and scalar relativity (X2C), in x2c-TZVPPall with diffuse s, p and d functions (on H, x2c-TZVPall with a diffuse s). Each electronic state is the lowest found in ωB97X-D3(BJ), and the other methods start from it. Open shells are unrestricted, and so is a singlet where that was found to lower it. The main method is ωB97M-V, whose VV10 term is added after convergence, and B2GP-PLYP is a double hybrid. Each species has the spin that is lowest in ωB97M-V, unless all three other functionals put another lower. PBE0, and r²SCAN more so, tend to spread a hole or an extra electron too widely, which makes such ions too stable. An anion counts only if it holds its electron, in ωB97M-V and at its own structure, since the energy of one that doesn't depends on the basis.", "CCSD(T)": "On BHandHLYP's determinant of the same state, in x2c-QZVPPall with diffuse s to f functions (on H, x2c-TZVPPall with diffuse s and p). The empty orbitals are cut to the natural ones with fillings over about 10⁻⁴, and MP2 adds the rest. The valence is correlated, with the outer core of groups 1 to 12 and the filled d shell of groups 13 and 14. It isn't extrapolated to a complete basis.", "shared_terms": "Every method's value includes the same spin–orbit shift, from two-component X2C with Boettger's screening, in a split-valence basis, with 30% exact and 70% non-collinear Slater exchange, whose spin part is scaled where a transition metal's spin would otherwise change. In tests that scaling itself lowered a state by up to 0.14 eV (2% of an ionisation energy), and which states had it isn't recorded. The shift can also miss much of a degenerate level's lowering, which matters most in small radicals of heavy metals. Adiabatic values and thresholds are for 0 K, with the same unscaled zero-point energies. Vertical ones have none. An affinity is positive where the anion lies below the neutral.", "neutrals_whose_search_was_refined_in_PBE0-D3(BJ)_in_dft": ["NH2"]}, "checks_against_measurements": ["On 58 measured vertical ionisation energies of main-group molecules (all closed-shell, and mostly halides, hydrides and organics), ωB97M-V is off by a mean of 0.14 eV (1.3%), which passes the limit of 3% that was set beforehand, as do its trends. Its mean signed error is -0.7%, and its largest is 0.64 eV. Its differences between related molecules are 8% off, and 123 of the 123 that are clearly not zero have the right sign. The other methods' mean errors are PBE0-D3(BJ) 2.6% on 58, r²SCAN-D4 3.9% on 58, B2GP-PLYP-D3(BJ) 1.5% on 58, CCSD(T) 0.8% on 57.", "On 34 measured adiabatic ionisation energies of main-group molecules (mostly small hydrides, halides and alkyls, and none of Ga, In, Sn or Zn), ωB97M-V is off by a mean of 0.16 eV (1.6%), which passes the limit of 3% that was set beforehand, as do its trends. It had no case like this one, so this counts as unchecked.", "On 16 measured thresholds of dissociative ionisation (of halomethanes, three hydrides and three carbonyls), ωB97M-V is off by a mean of 0.25 eV (2.1%), which passes the limit of 3% that was set beforehand, as do its trends. It had no case like this one, so this counts as unchecked.", "Vertical affinities and the other thresholds have no check of their own."], "check_of_the_search": "120 of these molecules, of up to 25 atoms, were drawn at random and calculated again from other starts, with twice the search. Of 63 main-group ones, 59 kept their ionisation energies and adiabatic affinity within 0.05 eV (about 0.5% of an ionisation energy), and in 1 a value changed by over 0.2 eV or only one search found the ion. Of 57 with a transition metal, 54 kept their ionisation energies and adiabatic affinity within 0.05 eV (about 0.5% of an ionisation energy), and in none a value changed by over 0.2 eV or only one search found the ion.", "check_in_a_second_code": "Psi4 1.11 repeated ωB97M-V's single points for 56 small molecules drawn at random, from its own first guess and with no search for the electronic state. Of 99 adiabatic ionisation energies and affinities, 88 agree within 0.02 eV (about 0.2% of an ionisation energy, or 1% of an affinity), and 9 differ by over 0.1 eV. In 8 of those Psi4's total energies are the higher, as they would be if it stopped in a higher state. The median difference is 0.3 meV. ", "ionisation": {"vertical_ionisation_energy": {"eV": {"ωB97M-V": 9.12, "PBE0-D3(BJ)": 8.87, "r²SCAN-D4": 8.71, "B2GP-PLYP-D3(BJ)": 8.92, "CCSD(T)": 9.14}, "agreement": "They agree on its sign, and span 0.43 eV (5% of ωB97M-V's).", "of_which_eV": {"spin–orbit": 0.0}}, "adiabatic_ionisation_energy": {"eV": {"ωB97M-V": 9.04, "PBE0-D3(BJ)": 8.78, "r²SCAN-D4": 8.63, "B2GP-PLYP-D3(BJ)": 8.84, "CCSD(T)": 9.07}, "agreement": "They agree on its sign, and span 0.44 eV (5% of ωB97M-V's).", "of_which_eV": {"zero-point": 0.02, "spin–orbit": 0.0}}, "the_ion's_relaxation_from_the_neutral's_structure_in_ωB97M-V_eV": -0.11, "the_orbital_that_is_emptied_in_ωB97M-V": {"percent_on": {"B 2s": 60, "B 2p": 27, "beyond the free atoms' filled and partly filled shells": 4}, "rms_radius_Å": 1.3, "without_that_electron_it_is_a": "doublet"}}, "attachment": {"notes": ["At the neutral's structure, B(NH2)⁻ isn't bound in these calculations, so no vertical affinity is given.", "No form of B(NH2)⁻ was found that holds its electron and lies less than 1 eV above B(NH2), in ωB97X-D3(BJ) and without zero-point energy.", "With its dipole of 3.7 D in ωB97M-V, the neutral may hold an electron very weakly at its own structure, farther out than these bases reach."]}, "breaking": {"a_threshold_is": "The least energy that an electron has to bring, for two parts at rest in their lowest forms. An ion can appear later than that, since no barrier or rate of breaking is calculated, and attachment happens only at the molecule's resonances, which aren't calculated either. A negative threshold means that the step gives out energy. To break a bond into neutrals or an ion pair, an electron usually has to excite the molecule first, which can take several eV more than the energy given. Only the breaks that are listed were calculated, and another, such as one within a ligand or the loss of H2 or HX, may need less.", "breaks": [{"parts": [{"species": "B", "name": "boron atom", "spins": {"B": "doublet", "B⁺": "singlet", "B⁻": "triplet"}, "in_ωB97M-V_eV": {"adiabatic ionisation energy": 8.25, "adiabatic electron affinity": 0.32}}, {"species": "NH2", "name": "amino radical", "spins": {"NH2": "doublet", "NH2⁺": "triplet", "NH2⁻": "singlet"}, "in_ωB97M-V_eV": {"adiabatic ionisation energy": 11.11, "adiabatic electron affinity": 0.67}}], "thresholds": [{"bond dissociation energy at 0 K": "B(NH2) → B + NH2", "eV": {"ωB97M-V": 5.7, "PBE0-D3(BJ)": 5.54, "r²SCAN-D4": 5.43, "B2GP-PLYP-D3(BJ)": 5.51, "CCSD(T)": 5.5}, "agreement": "They agree on its sign, and span 0.27 eV (5% of ωB97M-V's).", "of_which_eV": {"zero-point": -0.17, "spin–orbit": 0.0}}, {"dissociative ionisation": "e⁻ + B(NH2) → B⁺ + NH2 + 2 e⁻", "eV": {"ωB97M-V": 13.95, "PBE0-D3(BJ)": 14.18, "r²SCAN-D4": 14.19, "B2GP-PLYP-D3(BJ)": 13.97, "CCSD(T)": 13.73}, "agreement": "They agree on its sign, and span 0.46 eV (3% of ωB97M-V's).", "of_which_eV": {"zero-point": -0.17, "spin–orbit": 0.0}, "dissociation_energy_of_B(NH2)⁺_into_these_in_ωB97M-V_eV": 4.91}, {"dissociative ionisation": "e⁻ + B(NH2) → B + NH2⁺ + 2 e⁻", "eV": {"ωB97M-V": 16.81, "PBE0-D3(BJ)": 16.63, "r²SCAN-D4": 16.51, "B2GP-PLYP-D3(BJ)": 16.59, "CCSD(T)": 16.63}, "agreement": "They agree on its sign, and span 0.30 eV (2% of ωB97M-V's).", "of_which_eV": {"zero-point": -0.23, "spin–orbit": 0.0}, "dissociation_energy_of_B(NH2)⁺_into_these_in_ωB97M-V_eV": 7.77}, {"dissociative attachment": "e⁻ + B(NH2) → B⁻ + NH2", "eV": {"ωB97M-V": 5.38, "PBE0-D3(BJ)": 5.08, "r²SCAN-D4": 4.85, "B2GP-PLYP-D3(BJ)": 5.28, "CCSD(T)": 5.25}, "agreement": "They agree on its sign, and span 0.53 eV (10% of ωB97M-V's).", "of_which_eV": {"zero-point": -0.17, "spin–orbit": 0.0}}, {"dissociative attachment": "e⁻ + B(NH2) → B + NH2⁻", "eV": {"ωB97M-V": 5.03, "PBE0-D3(BJ)": 5.0, "r²SCAN-D4": 4.89, "B2GP-PLYP-D3(BJ)": 4.86, "CCSD(T)": 4.78}, "agreement": "They agree on its sign, and span 0.25 eV (5% of ωB97M-V's).", "of_which_eV": {"zero-point": -0.18, "spin–orbit": 0.0}}, {"ion pair": "e⁻ + B(NH2) → B⁺ + NH2⁻ + e⁻", "eV": {"ωB97M-V": 13.28, "PBE0-D3(BJ)": 13.64, "r²SCAN-D4": 13.66, "B2GP-PLYP-D3(BJ)": 13.32, "CCSD(T)": 13.01}, "agreement": "They agree on its sign, and span 0.65 eV (5% of ωB97M-V's).", "of_which_eV": {"zero-point": -0.18, "spin–orbit": 0.0}}]}], "notes": ["In ωB97M-V the lowest dissociative ionisation here is e⁻ + B(NH2) → B⁺ + NH2 + 2 e⁻, at 13.95 eV. It's the lowest in the other methods too.", "In ωB97M-V the lowest dissociative attachment here is e⁻ + B(NH2) → B + NH2⁻, at 5.03 eV. Another is lower in r²SCAN-D4."]}, "structures": [{"species": "B(NH2)", "spin": "singlet", "spins_relaxed": ["singlet", "triplet"], "starts_relaxed": {"by the learned potential": 22, "by DFT": 6}, "in_ωB97X-D3(BJ)": {"parts": [{"part": "B", "count": 1, "Hirshfeld_charge_e": -0.05}, {"part": "NH2", "count": 1, "distances_Å": {"B–N": 1.376}, "Hirshfeld_charge_e": 0.05}], "zero_point_energy_eV": 0.691, "harmonic_wavenumbers_cm⁻¹": "437 619 1279 1577 3569 3673", "atoms_Å": "B 0.000 0.000 0.000; N 0.700 0.721 -0.941; H 1.406 0.305 -1.534; H 0.550 1.710 -1.094"}}, {"species": "B(NH2)⁺", "spin": "doublet", "⟨S²⟩_in_ωB97M-V": 0.76, "starts_relaxed": {"by the learned potential": 10, "by DFT": 3}, "in_ωB97X-D3(BJ)": {"parts": [{"part": "B", "count": 1, "Hirshfeld_charge_e": 0.67, "Hirshfeld_spin": 0.96}, {"part": "NH2", "count": 1, "distances_Å": {"B–N": 1.318}, "Hirshfeld_charge_e": 0.33, "Hirshfeld_spin": 0.04}], "zero_point_energy_eV": 0.712, "harmonic_wavenumbers_cm⁻¹": "672 719 1468 1628 3466 3539", "atoms_Å": "B 0.000 0.000 0.000; N 0.658 0.701 -0.901; H 1.372 0.293 -1.509; H 0.501 1.699 -1.053"}}], "run_times": ["search over shapes, conformers and spins, with the learned potential OrbMol-v2 (4 atoms): 18 s on 4 vCPUs (AMD EPYC).", "ωB97X-D3(BJ) relaxations of a neutral species, with its vibrations, and its single points in four functionals and with spin–orbit coupling, and its ions at that structure, its Hartree–Fock orbitals and its dipole in small fields, in PySCF, 3 runs (1 to 4 atoms): 18 to 45 s each on 4 vCPUs (AMD EPYC).", "CCSD(T) in a quadruple-zeta basis, in PySCF, 8 runs (1 to 4 atoms): 6 to 16 s each on 4 vCPUs (AMD EPYC).", "search over the ions' shapes, conformers and spins, with the learned potential OrbMol-v2, 2 runs (3 to 4 atoms): 11 to 16 s each on 4 vCPUs (AMD EPYC).", "ωB97X-D3(BJ) relaxations of a cation, with its vibrations, and its single points in four functionals and with spin–orbit coupling, in PySCF, 3 runs (1 to 4 atoms): 7 to 53 s each on 4 vCPUs (AMD EPYC).", "ωB97X-D3(BJ) relaxations of an anion, in PySCF (4 atoms): 24 s on 4 vCPUs (AMD EPYC).", "ωB97X-D3(BJ) relaxations of an anion, with its vibrations, and its single points in four functionals and with spin–orbit coupling, in PySCF, 2 runs (1 to 3 atoms): 12 to 26 s each on 4 vCPUs (AMD EPYC)."]}